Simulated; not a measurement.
{"formula": "Zn3AsIBr2", "space_group": "Pm", "property": "Bader charges", "method": {"name": "r²SCAN+rVV10, with Bader's analysis of the density", "program": "our DFT code", "known_error": "In our tests on over 100 crystals, our DFT code's and VASP's mean charges of an element differed by 0.01 e in the median, and by about 0.3 e at most, in perchlorates, where our DFT code's match a calculation with all the electrons."}, "notes": ["Sites are numbered by element in the order of the structure's list, and are given only where an element's atoms differ by 0.05 e or more.", "A Bader charge is not an oxidation state: in a salt it's usually smaller, and in an alloy it also counts how the atoms share the space.", "Our own script averages the atoms' charges, and gives any maximum of the density on a bond between two like atoms of a non-metal or metalloid to those atoms.", "The values leave out spin–orbit coupling.", "The remaining notes are on the crystal's structure and ground state.", "The gap in r²SCAN+rVV10 is typically 20 to 30% too narrow, by our tests."], "values": {"mean_charges_e": {"Zn": 0.76, "As": -0.76, "I": -0.42, "Br": -0.55}, "charges_of_unlike_sites_e": {"Zn1": 0.75, "Zn2": 0.85, "Zn3": 0.69}, "mean_basin_volumes_Å3": {"Zn": 15.8, "As": 30.1, "I": 44.3, "Br": 37.9}}, "structure": {"cell": {"a": 6.635, "b": 4.129, "c": 7.236, "beta": 90.05}, "sites": [["Zn", "1a", 0, 0, 0], ["Zn", "1a", 0.4872, 0, 0.7344], ["Zn", "1b", 0.0276, 0.5, 0.5764], ["As", "1a", 0.134, 0, 0.6991], ["I", "1b", 0.1361, 0.5, 0.2074], ["Br", "1a", 0.6354, 0, 0.0416], ["Br", "1b", 0.6375, 0.5, 0.5654]], "relaxed_in": "r²SCAN+rVV10", "starting_structure": "a calculated one, made by putting other elements into a structure from the Materials Project or the Crystallography Open Database and relaxing it with the learned potential PET-OMat"}, "ground_state": {"method": "r²SCAN+rVV10", "program": "our DFT code", "energy_above_hull_meV_per_atom": 2, "magnetic_order": "none"}, "run_times": {"this_property": ["Our DFT code, r²SCAN+rVV10 single point with Bader charges (7 atoms, 192 k-points): 49 s on 4 vCPUs (Intel Xeon)."]}}